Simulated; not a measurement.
{"formula": "Hf4CoAu", "space_group": "P4/mmm", "property": "electric field gradients and quadrupole couplings", "method": {"name": "r²SCAN", "program": "dft", "known_error": "These runs use the DFT code's usual PAW data, as the ground state did."}, "notes": ["The gradients are for atoms at rest. Vzz is the tensor's principal value of largest size. A coupling is the size of eQVzz/h, for the isotope's tabulated quadrupole moment Q (Stone, IAEA, INDC(NDS)-0833, 2021). A site's number counts its element's sites in the structure's order.", "Spin–orbit coupling is left out, which can move the gradients at and beside Hf and Au. In our tests it moved some heavy elements' by next to nothing, and Bi's in Bi₂Se₃ by over half.", "The gradients are those of the magnetic state, whose order, uneven filling of the orbitals or slight distortion can give a site a gradient or an asymmetry that the structure's symmetry forbids. Where it makes a site's atoms differ, the largest is given. An NQR line leaves out the hyperfine field of that order, which would split it.", "The remaining notes are on the crystal's structure and ground state.", "r²SCAN puts the magnetic metals Cr, Fe and Co too low in energy beside many of their compounds, so one that has been made can seem unstable, most of all where that element is among its competing phases.", "r²SCAN can give a metal moments that are too large, or that the real one lacks, and can choose the wrong order."], "caution": "Some of these results are doubtful; see the notes after them.", "structure": {"cell": {"a": 3.19, "c": 11.225}, "sites": [["Hf", "2g", 0, 0, 0.3281], ["Hf", "2h", 0.5, 0.5, 0.1422], ["Co", "1a", 0, 0, 0], ["Au", "1d", 0.5, 0.5, 0.5]], "relaxed_in": "r²SCAN", "starting_structure": "a guess, made by putting other elements into a structure that a learned potential had relaxed, and scaling its cell"}, "values": {"sites": {"Hf1": {"Vzz_1e21_V_per_m2": 5.03, "asymmetry": 0.0, "isotope": "177Hf", "quadrupole_coupling_size_MHz": 410, "highest_NQR_line_MHz": 87.8}, "Hf2": {"Vzz_1e21_V_per_m2": 3.3, "asymmetry": 0.0, "isotope": "177Hf", "quadrupole_coupling_size_MHz": 269, "highest_NQR_line_MHz": 57.6}, "Co": {"Vzz_1e21_V_per_m2": -1.62, "asymmetry": 0.0, "isotope": "59Co", "quadrupole_coupling_size_MHz": 16.5, "highest_NQR_line_MHz": 3.53}, "Au": {"Vzz_1e21_V_per_m2": -20.7, "asymmetry": 0.0, "Vzz_axis": "along c", "isotope": "197Au", "quadrupole_coupling_size_MHz": 273, "highest_NQR_line_MHz": 137}}}, "ground_state": {"method": "r²SCAN", "program": "dft", "energy_above_hull_meV_per_atom": 24, "magnetic_order": "antiferromagnetic", "kind_of_order_is_decided_in_this_method": false}, "notes_on_the_results": {"notes": ["By Löwdin's projections in the DFT code, Au's d orbitals hold 9.55 electrons, and dxy + dx²−y² − (dxz + dyz)/2 − dz² is +0.01, with z along the axis of Vzz. These counts move charge from anions to cations, so they compare only between sites with like neighbours, and to about 0.03 electron. A positive imbalance makes Vzz more positive, but uneven p orbitals, which aren't counted, often outweigh it.", "The gradient at Au is less sure than the known error says. Those of linear gold(I) were 11 to 38% too small, and those of square-planar gold(III) up to 1.9 mm/s off, most of all where the measured one is near zero.", "At Hf1, Hf2 and Co, a coarser mesh of k-points may change the gradient by up to a quarter, or by 0.04 × 10²¹ V/m² where it is small.", "The remaining notes are on the crystal's structure and ground state.", "The magnetic order is undecided, since the lowest states are too close to rank with confidence."]}, "run_times": {"this_property": ["r²SCAN single point with electric field gradients (12 atoms, 784 k-points, spin-polarised): 3.1 min on 16 vCPUs (Intel Xeon).", "r²SCAN single point with electric field gradients on a coarser k-mesh as a check (12 atoms, 484 k-points, spin-polarised): 5.7 min on 4 vCPUs (Intel Xeon).", "r²SCAN single point (12 atoms, 484 k-points, spin-polarised): 50 s on 16 vCPUs (AMD EPYC).", "Together these used 86 vCPU-minutes."]}}